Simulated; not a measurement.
{"formula": "C14H18N12NiO8", "space_group": "P-1", "property": "Bader charges", "method": {"name": "r²SCAN+rVV10, with Bader's analysis of the density", "program": "our DFT code", "known_error": "In our tests on over 100 crystals, our DFT code's and VASP's mean charges of an element differed by 0.01 e in the median, and by about 0.3 e at most, in perchlorates, where our DFT code's match a calculation with all the electrons."}, "notes": ["Sites are numbered by element in the order of the structure's list, and are given only where an element's atoms differ by 0.05 e or more.", "A Bader charge is not an oxidation state: in a salt it's usually smaller, and in an alloy it also counts how the atoms share the space.", "Our own script averages the atoms' charges, and gives any maximum of the density on a bond between two like atoms of a non-metal or metalloid to those atoms.", "The remaining notes are on the crystal's structure and ground state.", "Without a U, the gap in r²SCAN+rVV10 of a compound with moments on an open d shell can be several times too narrow.", "r²SCAN+rVV10 can choose the wrong magnetic order, or give one to a crystal that really has none."], "caution": "The crystal's structure or ground state is in some doubt; see the notes after the results.", "values": {"mean_charges_e": {"Ni": 1.34, "C": 0.77, "O": -1.26, "N": -0.7, "H": 0.35}, "charges_of_unlike_sites_e": {"C1": 0.54, "C2": 0.58, "C3": 0.57, "C4": 0.62, "C5": 1.04, "C6": 1.77, "C7": 0.3, "N1": -1.3, "N2": -1.24, "N3": -0.62, "N4": -0.64, "N5": -0.34, "N6": -0.07, "H1": 0.63, "H2": 0.09, "H3": 0.1, "H4": 0.65, "H5": 0.14, "H6": 0.62, "H7": 0.62, "H8": 0.15, "H9": 0.12}, "mean_basin_volumes_Å3": {"Ni": 8.8, "C": 8.2, "O": 17.2, "N": 13.2, "H": 3.9}}, "structure": {"cell": {"a": 7.37, "b": 8.361, "c": 8.564, "alpha": 73.66, "beta": 84.05, "gamma": 88.18}, "sites": [["Ni", "1a", 0, 0, 0], ["C", "2i", 0.014, 0.8676, 0.3616], ["C", "2i", 0.0636, 0.7627, 0.5078], ["C", "2i", 0.1676, 0.7005, 0.2231], ["C", "2i", 0.2123, 0.5942, 0.3716], ["C", "2i", 0.307, 0.438, 0.3763], ["C", "2i", 0.3274, 0.8611, 0.84], ["C", "2i", 0.4707, 0.1146, 0.2214], ["O", "2i", 0.0898, 0.1943, 0.0722], ["O", "2i", 0.2483, 0.7333, 0.8326], ["O", "2i", 0.2596, 0.9764, 0.8959], ["O", "2i", 0.317, 0.3864, 0.8456], ["N", "2i", 0.0678, 0.837, 0.2189], ["N", "2i", 0.1624, 0.6258, 0.5142], ["N", "2i", 0.332, 0.3756, 0.2488], ["N", "2i", 0.3666, 0.3331, 0.5123], ["N", "2i", 0.4068, 0.2301, 0.3132], ["N", "2i", 0.4308, 0.2019, 0.4702], ["H", "2i", -0.0229, 0.2512, 0.1001], ["H", "2i", 0.0728, 0.0248, 0.6425], ["H", "2i", 0.0192, 0.7869, 0.6238], ["H", "2i", 0.1685, 0.2742, -0.0155], ["H", "2i", 0.2108, 0.6729, 0.1088], ["H", "2i", 0.3217, 0.3711, 0.7367], ["H", "2i", 0.3031, 0.5058, 0.8304], ["H", "2i", 0.3905, 0.1344, 0.1178], ["H", "2i", 0.4503, -0.0112, 0.3017]], "relaxed_in": "r²SCAN+rVV10", "starting_structure": "a measured one from the Crystallography Open Database"}, "ground_state": {"method": "r²SCAN+rVV10", "program": "our DFT code", "energy_above_hull_meV_per_atom": 232, "magnetic_order": "ferromagnetic", "kind_of_order_is_decided_in_this_method": false}, "notes_on_the_results": {"notes": ["The basins leave out 3% of the cell, where the density is under 0.001 electrons per bohr³.", "The remaining notes are on the crystal's structure and ground state.", "Its volume ends 8% smaller and its cell's c ends 6% shorter than in the measured structure from which it began. The calculation leaves out thermal and zero-point expansion.", "The magnetic order is undecided, since the lowest states are too close to rank with confidence. The spins lie 7.4 Å or more apart and hardly couple, so they would be paramagnetic at all but the lowest temperatures."]}, "run_times": {"this_property": ["Our DFT code, r²SCAN+rVV10 single point with Bader charges (53 atoms, 90 k-points, spin-polarised): 1.8 min on 16 vCPUs (AMD EPYC)."]}}